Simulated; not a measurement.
{"formula": "CuInW2O8", "space_group": "C2/c", "property": "effective masses", "method": {"name": "r²SCAN without spin–orbit coupling or phonons, as the bare bands' conductivity masses, averaged over each edge's carriers at 300 K", "program": "The DFT code and BoltzTraP2 26.3.1"}, "notes": ["A carrier's mass is the harmonic mean over directions.", "The distance to the next band is the least at one k-point, among the states within 0.1 eV of the edge.", "Spin–orbit coupling on its heavy atoms can change the masses markedly.", "Coordinates of k are in the reciprocal axes of the conventional cell.", "The remaining notes are on the crystal's structure and ground state.", "r²SCAN puts Cu's and Ag's filled d levels too high, so such a compound's gap is typically 0.8 to 1.5 eV too narrow, and can close."], "caution": "Some of these results are doubtful; see the notes after them.", "values": {"electron_mass_mₑ": 1.9, "electron_masses_by_direction_mₑ": {"at 35° from the normal to the bc plane": 1.0, "along b": 2.1, "at 35° from c": 5.9}, "electron_density_of_states_mass_mₑ": 3.7, "effective_density_of_conduction_states_at_300_K_per_cm3": 1.8e+20, "conduction_bottom_at": "near k = (0.13, 0.98, −0.24)", "distance_to_the_next_conduction_band_eV": 0.28, "hole_mass_mₑ": 3.4, "hole_masses_by_direction_mₑ": {"at 10° from the normal to the bc plane": 1.7, "at 10° from c": 5.8, "along b": 7.8}, "hole_density_of_states_mass_mₑ": 5.9, "effective_density_of_valence_states_at_300_K_per_cm3": 3.6e+20, "valence_top_at": "near k = (0.68, 0, 0.48)", "distance_to_the_next_valence_band_eV": 0.04}, "structure": {"cell": {"a": 9.583, "b": 11.667, "c": 4.97, "beta": 91.46}, "sites": [["Cu", "4e", 0, 0.1554, 0.25], ["In", "4e", 0, 0.6619, 0.25], ["W", "8f", 0.2412, 0.0883, 0.7474], ["O", "8f", 0.1187, 0.1877, 0.5963], ["O", "8f", 0.1292, 0.3178, 0.1024], ["O", "8f", 0.1454, 0.4474, 0.5618], ["O", "8f", 0.1419, 0.0502, 0.0563]], "relaxed_in": "r²SCAN", "starting_structure": "a measured one from the Crystallography Open Database"}, "ground_state": {"method": "r²SCAN", "program": "dft", "energy_above_hull_meV_per_atom": 0, "magnetic_order": "none"}, "notes_on_the_results": {"notes": ["The gap of these bands, 0.82 eV, is well under HSE06's with spin–orbit coupling, 1.67, so their edges may be other states than the real ones, or have other shapes."], "on_the_method": {"known_error": "We have no test on bands as narrow as its holes', whose masses depend strongly on the functional, and whose real carriers often hop as small polarons."}}, "run_times": {"this_property": ["r²SCAN single point with band energies, 7 runs (24 atoms, 80 k-points): from 9 s (bands at 5 k-points) to 29 s (bands at 320 k-points) on 16 vCPUs (AMD EPYC), summing to 2.2 min.", "BoltzTraP2, band interpolation and Boltzmann transport (24 atoms, 7 bands, 587 irreducible k-points): 26 s on 4 vCPUs (Intel Xeon).", "Together these used 38 vCPU-minutes."]}}